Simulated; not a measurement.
{"fragment": "CH3NH", "formula": "CH4N", "face": "TaSi₂(10-12)", "about": "Part of a network of reactions for the thermal atomic layer deposition of TaSi2 on itself. The slab was cut from the crystal at rev-vdW-DF2's lattice (a = 4.800, c = 6.586 Å), and is 7.6 Å thick, with its lowest 52% of atoms held and Si outermost. In rev-vdW-DF2 it had the lowest surface energy of 24 endings of 6 low-index faces that aren't polar, each in its smallest cell, at chemical potentials midway between those of the film's equilibria with its two neighbouring solids. In rev-vdW-DF2's tests of this slab with Cl, CO and an adatom, a finer k-mesh than the energies' moved an energy of adsorption by up to 0.009 eV (0.6%), a wider cell (where the site was the same) by 0.01 eV (0.7%), and more held layers by 0.06 eV (3.8%), where the percentages are of those energies' mean size.", "method": "Plane-wave PAW DFT. rev-vdW-DF2 made the structures and vibrations, from starts that learned potentials proposed, and r²SCAN+rVV10, optB88-vdW and RPBE are single points on those structures. optB88-vdW is close kin to rev-vdW-DF2, so their agreement shows little, and RPBE has no dispersion, so it binds large fragments too weakly. A star marks what is adsorbed. Each fragment is alone in its cell on a clean face, where a film that grows is crowded and rough. Energies are electronic, with no zero-point energy unless they say so. The slab is Ta27Si60, with its lowest 45 atoms held, in a cell of 1.53 nm² by 25 Å, with a dipole correction. Its k-mesh is 2×2 shifted for structures and 3×3 shifted for energies, which are extrapolated from a Gaussian smearing of 0.2 eV. Each energy had a search for lower electronic states. rev-vdW-DF2's also tested for a magnet, and the other methods have spin only where it found one. Free molecules and solids were relaxed in rev-vdW-DF2 too, in cells and meshes of their own, and each method has one cutoff for them and the slab. Atoms count as bonded within 1.22 times the sum of their covalent radii plus 0.1 Å, and hollows of different stacking aren't told apart. Wavenumbers are with the slab held still, so by the reduced mass the stretch of a bond to one of its atoms is too low, by up to about half where that atom is much the lighter.", "search": "The learned potential PET-MAD relaxed 40 starts, which were made by docking it at random sites. It then tried 16 changes to the lowest. Another learned potential relaxed 96 more starts. DFT relaxed 3 of the proposed structures.", "known_errors": ["Against 9 binding energies of H, O and small molecules on Ru, Rh and Ir, derived from measurements, the mean absolute error was 0.33 eV (29% of the mean size) in rev-vdW-DF2, 0.49 (43%) in r²SCAN+rVV10, 0.33 (29%) in optB88-vdW and 0.29 (25%) in RPBE. In rev-vdW-DF2, all of them were too strong. RPBE's error is mostly that of NH₃ and two alkanes, which it binds too weakly or not at all. In rev-vdW-DF2, 7 differences between them of over 0.2 eV (0.61 on average) were 25% off, and 100% had the right sign. So rev-vdW-DF2 missed our pass mark (0.2 eV and 25%, with differences under 50% off and 85% right in sign). Trends between faces are barely tested. No measured case had a halogen, a precursor or a large ligand, or was on Mo or a compound.", "A random 75 early fragments were searched again, about three times as hard and from another seed. In rev-vdW-DF2 that found a state over 0.1 eV lower (3% of a mean formation energy) in 6 of them, by at most 0.8 eV. The larger ones among them had had about 50 to 65 starts on PET-MAD, where later ones have 112."], "first_starts_that_became_something_else_on_PET-MAD": {"CH2NH* + H*": 1}, "formation_energy_eV": {"reaction": "CH4(g) + NH3(g) → CH3NH* + 1.5 H2(g)", "rev-vdW-DF2": -0.39, "r²SCAN+rVV10": -0.4, "optB88-vdW": -0.42, "RPBE": 0.42, "range": "0.84 eV, 206% of their mean size (0.03 eV without RPBE)", "signs": "differ, but only by RPBE's"}, "in_rev-vdW-DF2": {"bonded": "N to 1 Si and 1 Ta", "bonds_to_the_slab_Å": {"N5–Si(s)": [1.82], "N5–Ta(s)": [2.3]}, "own_bonds_Å": {"C1–H2": 1.1, "C1–H3": 1.1, "C1–H4": 1.1, "C1–N5": 1.48, "N5–H6": 1.03}, "bader_charge_e": -0.7, "bader_charges_e": {"C1": 0.31, "H2": 0.02, "H3": 0.03, "H4": 0.02, "N5": -1.45, "H6": 0.37}, "work_function_eV": {"clean": 4.94, "with_it": 4.46}, "d_band_centre_of_the_bonded_atoms_when_clean_eV": 0.62, "largest_move_of_a_slab_atom_Å": 0.18, "wavenumbers_cm-1": "84 156 221 276 362 500 795 1007 1043 1111 1312 1401 1434 1448 2932 3006 3026 3324", "poses_and_their_eV_above_it_on_the_structures_mesh": [["N to 1 Si and 1 Ta", 0.0], ["N to 1 Si and 1 Ta", 0.08], ["N to 1 Si and 1 Ta", 0.15]], "structure_Å": "C1 0.00 0.00 2.31; H2 -0.81 -0.08 3.05; H3 0.32 -1.01 2.02; H4 0.86 0.53 2.75; N5 -0.47 0.72 1.10; H6 -0.87 1.63 1.37; Ta(s) 0.85 1.11 -0.74; Si(s) -1.57 -0.15 -0.06"}, "run_times": ["a search for a fragment's poses with the learned potential PET-MAD (93 atoms): 232 s on 16 vCPUs (AMD EPYC).", "relaxations with a learned potential, and not DFT (93 atoms): 15 s on one shared H100.", "rev-vdW-DF2 relaxation of a slab, 4 runs (87 to 93 atoms): 36 to 138 s each on 16 vCPUs (AMD EPYC).", "rev-vdW-DF2 single point on a slab, with a search for lower electronic states, 3 runs (87 to 93 atoms): 24 to 328 s each on 16 vCPUs (AMD EPYC).", "r²SCAN+rVV10 single point on a slab, with a search for lower electronic states, 2 runs (87 to 93 atoms): 135 to 891 s each on 16 vCPUs (AMD EPYC, Intel Xeon).", "optB88-vdW single point on a slab, with a search for lower electronic states, 2 runs (87 to 93 atoms): 43 to 165 s each on 16 vCPUs (AMD EPYC, Intel Xeon).", "RPBE single point on a slab, with a search for lower electronic states, 2 runs (87 to 93 atoms): 48 to 135 s each on 16 vCPUs (AMD EPYC, Intel Xeon).", "rev-vdW-DF2 force constants of an adsorbate by finite differences in the DFT code (93 atoms): 3,924 s on 16 vCPUs (Intel Xeon)."]}